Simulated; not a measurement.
{"formula": "Sc3Zn2Sn", "space_group": "Cmmm", "property": "plasma frequency and Fermi velocity", "method": {"name": "r²SCAN", "program": "The DFT code and BoltzTraP2 26.3.1", "known_error": "In our tests on 28 metals, its plasma frequencies missed the measured ones by 13% in the median and were mostly too high, most of all in the magnets Fe and FeSn, at 1.7 and 2.6 times the measured."}, "notes": ["BoltzTraP2 interpolated the bands from 312 irreducible k-points. The sums over the Fermi surface are at 300 K, without spin–orbit coupling. The plasma frequency is Drude's, unscreened. All electrons are taken to have one mean free path λ, which isn't calculated. Correlations that make electrons heavier are left out."], "values": {"plasma_frequency_eV": 3.08, "rms_fermi_velocity_1e5_m_per_s": 3.6, "resistivity_times_mean_free_path_1e-16_ohm_m2": 20.8, "lowest_plasma_frequency_eV": 2.19, "highest_plasma_frequency_eV": 3.61, "resistivity_times_mean_free_path_along_best_axis_1e-16_ohm_m2": 15.1, "resistivity_times_mean_free_path_along_worst_axis_1e-16_ohm_m2": 45.2}, "structure": {"cell": {"a": 4.785, "b": 14.376, "c": 3.458}, "sites": [["Sc", "2a", 0, 0, 0], ["Sc", "4i", 0, 0.3268, 0], ["Zn", "4j", 0, 0.172, 0.5], ["Sn", "2c", 0.5, 0, 0.5]], "relaxed_in": "r²SCAN", "starting_structure": "a calculated one from the Alexandria database"}, "ground_state": {"method": "r²SCAN", "program": "dft", "energy_above_hull_meV_per_atom": 91, "magnetic_order": "none"}, "notes_on_the_results": {"notes": ["The plasma frequency is 3.61 eV along c, 3.26 along a and 2.19 along b, with a root mean square of 3.08. On their own k-mesh, these sums have 0.55 states per eV and atom at the Fermi level.", "The resistivity times λ is 15.1 × 10⁻¹⁶ Ω m² along c, 17.8 along a and 45.2 along b, with a harmonic mean of 20.8."]}, "run_times": {"this_property": ["r²SCAN single point with band energies (6 atoms, 384 k-points, bands at 126 k-points): 17 s on 4 vCPUs (AMD EPYC).", "r²SCAN single point with band energies, 2 runs (6 atoms, 384 k-points): 7 s (bands at 312 k-points) and 8 s (bands at 320 k-points) on 16 vCPUs (AMD EPYC).", "BoltzTraP2, band interpolation and Boltzmann transport, 2 runs (6 atoms, 6 bands): 4 s (126 irreducible k-points) and 4 s (312 irreducible k-points) on 4 vCPUs (AMD EPYC).", "Together these used 5.7 vCPU-minutes."]}}